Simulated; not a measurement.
{"property": "core-level binding energies and their shifts (XPS)", "surface": "amorphous HfO₂ with 6.7 OH per nm²", "species": "What this step leaves on the surface.", "step": "First ligand exchange, on amorphous HfO₂ with 6.7 OH per nm²: Zr(NMe₂)₄ binds at O–H and loses NMe₂ as HNMe₂", "equation": "O–H* + Zr(NMe₂)₄ → O–Zr(NMe₂)₃* + HNMe₂", "notation": "A star marks what is bound to the surface. NMe₂ is dimethylamido.", "molecules": ["Zr(NMe₂)₄, tetrakis(dimethylamido)zirconium (TDMAZ)", "HNMe₂, dimethylamine"], "structure_from": "r²SCAN+rVV10 in our DFT code relaxed it, after a search with a learned potential. In that functional the step's energy is -2.35 eV, where a negative one is downhill. That doesn't show that the step occurs, and the product may have lower forms.", "series": ["Core levels after a step on several surfaces: Zr(NMe₂)₄ binds at X–H and loses NMe₂ as HNMe₂, changing the surface", "Core levels after a step on amorphous HfO₂ with 6.7 OH per nm²: M(NMe₂)₄ binds at O–H and loses NMe₂ as HNMe₂, changing the central atom M", "Core levels after a step on amorphous HfO₂ with 6.7 OH per nm²: ZrL₄ binds at O–H and loses L as HL, changing the ligand L", "Core levels after a step on amorphous HfO₂ with 6.7 OH per nm²: a precursor of Zr binds at O–H and loses NMe₂ as HNMe₂, changing the rest of the precursor", "Core levels after a step on amorphous HfO₂ with 6.7 OH per nm²: Zr(NMe₂)₄ loses one NMe₂ after another, the first as it arrives from the gas, changing the number of ligands already lost"], "slab": "The slab was cut from a glass that the learned potential PET-MAD-S 1.6 quenched from the melt, and that r²SCAN+rVV10 relaxed to zero stress. Its lower part is held, and carries three split water molecules. That potential placed the water, and annealed the slab, and r²SCAN+rVV10 then chose among several forms. Here its cell has 63 O, 28 Hf, 31 H, Zr, 6 C and 3 N in all, on 1.19 nm², which makes 0.84 of the added species per nm². This is one patch of 1.2 nm² of one glass, whose sites differ from each other and from other patches'.", "definition": "A binding energy is the energy that takes one electron out of that atom's core shell, with the other electrons relaxed and the nuclei held, as in the main line of an X-ray photoelectron spectrum (XPS). It counts from the clean face's vacuum level, with the substrate's own lines held where they are on the clean face, as spectra are aligned in practice. A measured spectrum counts from the sample's Fermi level, and so lies several eV lower, so it's the distances between the lines here, the substrate's included, that compare with one. A shift is this line less the other, so that a positive one is a higher binding energy. Its initial-state part is the change in the depth of the shell's Kohn–Sham level without a hole, and its final-state part is the rest, which is negative where the hole is better screened. Satellites, multiplets and vibrations are left out.", "method": "Plane-wave PAW DFT in VASP 6.6.1, in r²SCAN, HSE06 and PBEsol, all on that one structure, with a cutoff of 450 eV, real-space projectors, Gaussian smearing of 0.05 eV, the Γ point, and the Coulomb kernel cut off across the vacuum. The PAW files are O, Hf_sv_GW, H, Zr_sv, C and N_GW. Each energy is the difference of two self-consistent total energies, with and without the hole (ΔSCF). The hole is spherical and has no spin, and the rest of the core is frozen. The runs have no spin. The electron leaves the slab. Our own classical correction turns the thin slab, with a hole in every cell, into a thick solid with one hole. It treats the hole as a charge in a layered dielectric (after Komsa and Pasquarello, Phys. Rev. Lett. 110, 095505, 2013), whose permittivity is the slab's own answer to a field in r²SCAN. With a hole the bands' fillings are held, with few or no empty bands, so VASP's warnings of too few bands and of their order are expected. The energy is minimised until a step gains under 3 meV, or for at most 16 steps (twice, if those still gain over 30), in PBEsol from the ground state's orbitals, and then in each other functional from the last one's. That aims at the state which grows out of the ground state, though where the hole pulls an empty level down, electrons can drift into it. Charges are Bader's, from critic2, and count the hole's own. They're only a rough guide to a shift, since a hole makes its atom's basin swell, and the border between two atoms of one element moves easily. So a species' gain of Bader electrons overstates what the hole draws from the slab, most of all where its atom is bonded to the surface. A bond here is a distance within about 0.4 Å of the sum of two covalent radii.", "scale": "The calculation gives only differences, so each functional is made to match one measured line of each element, which no shift depends on: Zr 3d5/2 at 178.8 eV from the Fermi level in zirconium (as given by the X-Ray Data Booklet), with HSE06 made to match r²SCAN on ZrCl4 gas instead; N 1s at 405.52 eV in NH3 gas (as given by Jana and Herbert, 2023); C 1s at 290.84 eV in CH4 gas (as given by Wang and Chong, 2025); O 1s at 539.9 eV in H2O gas (as given by Ozaki et al., 2016); Hf 4f7/2 at 14.2 eV from the Fermi level in hafnium (as given by the X-Ray Data Booklet), with HSE06 made to match r²SCAN on HfCl4 gas instead. ", "known_errors": "Our lab check was on OH, water and small molecules on oxides, half of them on TiO₂. r²SCAN missed 14 measured shifts between two lines of one element in one sample by 0.30 eV on average, or 11% of their mean size (HSE06 by 0.31 eV and PBEsol by 0.29 eV), and by 1.1 at most, and had the right sign in 14 of the 14 of 0.2 eV or more. It missed 4 distances between lines of unlike elements by 0.34 eV on average, or 0.16% (HSE06 by 0.26 eV and PBEsol by 0.53 eV), and by 0.5 at most. That met our own marks. It had no case like this one, with such a species on this sort of substrate, so these values' errors may be larger. A transition metal's own line in a compound is less sure: r²SCAN missed 6 measured shifts of Ti, Cr, Fe and Co between gases by 0.45 eV on average, or 18% (HSE06 by 0.30 eV). The scale of Zr and Hf is set in a metallic crystal, and carries over to other materials less well. On such scales r²SCAN's binding energies of gases were off from measurements by -0.1 to +0.1 eV for Sn, -1.2 to -0.3 eV for Ti, -1.1 to -0.3 eV for Cr, +0.3 to +0.4 eV for Fe and +0.2 to +0.9 eV for Co (at most 0.3%), and no other element was tested. A distance between such a line and another element's has that error too, and shifts between like compounds should be surer. On the molecules by which we chose the PAW files, r²SCAN's shifts differed on average from those of all-electron PySCF, whose whole core relaxes, by 0.05 eV for Zr (2%; 4 molecules; 0.05 eV in the final-state part alone), 0.04 eV for N (1%; 8 molecules; 0.02 eV in the final-state part alone), 0.05 eV for C (1%; 10 molecules; 0.03 eV in the final-state part alone), 0.03 eV for O (2%; 8 molecules; 0.05 eV in the final-state part alone) and 0.04 eV for Hf (2%; 3 molecules; 0.25 eV in the final-state part alone). In tests on a few insulators and semiconductors, a line moved by 0.03 eV on average and 0.16 at most with the holes twice as far apart, at the same coverage (21 holes, in PBEsol); by 0.03 eV on average and 0.10 at most with a thicker slab (9 holes, in PBEsol); by 0.01 eV on average and 0.08 at most with a finer k-mesh (15 holes, in PBEsol); by 0.03 eV on average and 0.13 at most with a cutoff of 600 eV and exact projectors (9 holes, in r²SCAN). Between our thin slabs of one compound, the distance of the substrate's own lines from each other varies by up to about 0.4 eV (0.7 in SrTiO₃). No shift of a surface species from a free molecule was checked against measurements, and such a one also has the error of the face's vacuum level. The lines are for this coverage, and include the field of the species in the other cells. In three PBEsol tests outside metals, a quarter of the coverage moved a line by 0.14 to 0.37 eV, or 14 to 27% of the species' change to the vacuum level. A line also depends on its structure: bonds 0.02 Å shorter moved one molecule's Hf 4f by 0.22 eV.", "substrate": {"about": "Its own lines are of a hole on one atom near the clean slab's middle, which is only 6 Å under its outermost atoms, moved by their initial-state shifts to the mean of that element's atoms there.", "binding_energy_eV": {"Hf 4f7/2": {"r²SCAN": 20.53, "HSE06": 20.5, "PBEsol": 20.19}, "O 1s": {"r²SCAN": 534.35, "HSE06": 534.35, "PBEsol": 534.51}}, "standard_deviation_of_those_atoms'_levels_in_r²SCAN_eV": {"Hf": 0.2, "O": 0.3}, "electronic_permittivity_in_the_slab's_middle_in_r²SCAN": 4.4, "change_of_the_vacuum_level_from_the_clean_face's_in_r²SCAN_eV": 0.08}, "lines": [{"line": "Zr 3d5/2", "atom": "Zr1", "which_is": "Zr in C6H18N3Zr, bonded to 3 N, and to 3 O of the surface", "atoms_like_it_with_itself": 1, "bond_lengths_ang": {"N": [2.06, 2.09, 2.1], "surface O": [2.16, 2.29, 2.49]}, "height_over_the_clean_face's_outermost_heavy_atom_ang": -0.4, "binding_energy_eV": {"r²SCAN": 184.93, "HSE06": 184.93, "PBEsol": 184.58}, "shifts": [{"from": "free Zr(NMe2)4's Zr bonded to 4 N", "eV": {"r²SCAN": -0.29, "HSE06": -0.29, "PBEsol": -0.35}, "initial-state_part_in_r²SCAN_eV": 0.56, "final-state_part_in_r²SCAN_eV": -0.85}], "in_r²SCAN": {"bader_charge_without_and_with_the_hole_e": [2.46, 2.4], "species'_gain_of_bader_electrons_with_the_hole": 0.27, "correction_for_the_hole's_images_already_included_eV": 2.93}}, {"line": "N 1s", "atom": "N2", "which_is": "N in C6H18N3Zr, bonded to 2 C and Zr", "atoms_like_it_with_itself": 3, "bond_lengths_ang": {"C": [1.45, 1.45], "Zr": [2.09]}, "height_over_the_clean_face's_outermost_heavy_atom_ang": 1.4, "binding_energy_eV": {"r²SCAN": 401.83, "HSE06": 401.85, "PBEsol": 401.98}, "shifts": [{"from": "free Zr(NMe2)4's N bonded to 2 C and Zr", "eV": {"r²SCAN": -1.01, "HSE06": -1.03, "PBEsol": -1.03}, "initial-state_part_in_r²SCAN_eV": -0.07, "final-state_part_in_r²SCAN_eV": -0.94}], "in_r²SCAN": {"bader_charge_without_and_with_the_hole_e": [-1.3, -1.22], "species'_gain_of_bader_electrons_with_the_hole": 0.15, "range_of_the_like_atoms'_initial-state_shifts_from_this_one_eV": [-0.03, 0.11], "correction_for_the_hole's_images_already_included_eV": 3.07}}, {"line": "C 1s", "atom": "C3", "which_is": "C in C6H18N3Zr, bonded to 3 H and N", "atoms_like_it_with_itself": 6, "bond_lengths_ang": {"H": [1.09, 1.1, 1.1], "N": [1.45]}, "height_over_the_clean_face's_outermost_heavy_atom_ang": -0.3, "binding_energy_eV": {"r²SCAN": 289.64, "HSE06": 289.67, "PBEsol": 289.58}, "shifts": [{"from": "free Zr(NMe2)4's C bonded to 3 H and N (the mean of 8 such atoms, at 290.89 eV in r²SCAN, which lie from 290.81 to 290.98)", "eV": {"r²SCAN": -1.25, "HSE06": -1.25, "PBEsol": -1.29}, "initial-state_part_in_r²SCAN_eV": -0.18, "final-state_part_in_r²SCAN_eV": -1.07}], "in_r²SCAN": {"bader_charge_without_and_with_the_hole_e": [0.36, -0.76], "species'_gain_of_bader_electrons_with_the_hole": 0.11, "range_of_the_like_atoms'_initial-state_shifts_from_this_one_eV": [-0.27, 0.29], "correction_for_the_hole's_images_already_included_eV": 2.88}}, {"line": "O 1s", "atom": "O4", "which_is": "surface O bonded to H and 2 Hf, and to Zr of the species", "atoms_like_it_with_itself": 1, "bond_lengths_ang": {"H": [0.96], "Hf": [2.18, 2.3], "species Zr": [2.49]}, "height_over_the_clean_face's_outermost_heavy_atom_ang": -1.1, "binding_energy_eV": {"r²SCAN": 536.85, "HSE06": 536.86, "PBEsol": 536.8}, "shifts": [{"from": "the substrate's own line", "eV": {"r²SCAN": 2.5, "HSE06": 2.51, "PBEsol": 2.28}, "initial-state_part_in_r²SCAN_eV": 1.54, "final-state_part_in_r²SCAN_eV": 0.96}], "in_r²SCAN": {"bader_charge_without_and_with_the_hole_e": [-1.36, -0.84], "correction_for_the_hole's_images_already_included_eV": 2.76}}, {"line": "O 1s", "atom": "O5", "which_is": "surface O bonded to 3 Hf, and to Zr of the species", "atoms_like_it_with_itself": 1, "bond_lengths_ang": {"Hf": [2.03, 2.22, 2.23], "species Zr": [2.29]}, "height_over_the_clean_face's_outermost_heavy_atom_ang": -2.6, "binding_energy_eV": {"r²SCAN": 534.82, "HSE06": 534.86, "PBEsol": 534.9}, "shifts": [{"from": "the substrate's own line", "eV": {"r²SCAN": 0.47, "HSE06": 0.51, "PBEsol": 0.39}, "initial-state_part_in_r²SCAN_eV": 0.45, "final-state_part_in_r²SCAN_eV": 0.02}], "in_r²SCAN": {"bader_charge_without_and_with_the_hole_e": [-1.36, -0.83], "correction_for_the_hole's_images_already_included_eV": 2.64}}, {"line": "O 1s", "atom": "O6", "which_is": "surface O bonded to 2 Hf, and to Zr of the species", "atoms_like_it_with_itself": 1, "bond_lengths_ang": {"Hf": [2.06, 2.07], "species Zr": [2.16]}, "height_over_the_clean_face's_outermost_heavy_atom_ang": -1.4, "binding_energy_eV": {"r²SCAN": 534.4, "HSE06": 534.42, "PBEsol": 534.51}, "shifts": [{"from": "the substrate's own line", "eV": {"r²SCAN": 0.05, "HSE06": 0.07, "PBEsol": 0.0}, "initial-state_part_in_r²SCAN_eV": 0.0, "final-state_part_in_r²SCAN_eV": 0.05}], "in_r²SCAN": {"bader_charge_without_and_with_the_hole_e": [-1.31, -0.8], "correction_for_the_hole's_images_already_included_eV": 2.74}}], "agreement_of_the_functionals": {"shifts_whose_sign_they_agree_on": 5, "shifts_whose_sign_they_disagree_on": 0, "other_shifts_within_0.1_eV_of_zero_in_one_or_more": 1, "their_mean_span": "0.09 eV, or 10% of the shifts' mean size"}, "clean_face's_top_atoms'_binding_energies_in_r²SCAN_eV": ["O bonded to H and 2 Hf, 2.6 Å deep: 535.39", "O bonded to H and 2 Hf, 1.3 Å deep: 536.52", "O bonded to H and Hf, 1.5 Å deep: 535.20", "O bonded to 3 Hf, 3.4 Å deep: 534.43", "O bonded to 4 Hf, 3.5 Å deep: 533.94", "O bonded to 4 Hf, 3.2 Å deep: 534.44"], "structure": {"about": "In Å, with z along the outward normal. The atoms with lines are numbered, and the rest of the species and the slab's nearest atoms follow.", "cell_ang": [[11.045, 0.0, 0.0], [-0.301, 10.819, 0.0], [0.0, 0.0, 26.0]], "atoms": ["Zr1 0.00 0.00 0.00", "N2 1.14 -0.18 1.75", "C3 -0.68 -3.08 0.11", "O4 1.54 1.82 -0.73", "O5 -0.21 0.48 -2.23", "O6 1.62 -0.98 -1.03", "C -1.45 2.97 0.49", "N -1.23 1.55 0.58", "C -2.15 0.94 1.53", "H -2.47 3.20 0.14", "H -1.33 3.46 1.47", "H -0.75 3.43 -0.21", "H -2.05 1.39 2.53", "H -1.95 -0.13 1.65", "H -3.20 1.04 1.22", "C 1.14 0.80 2.81", "C 2.07 -1.24 2.06", "H 0.44 1.62 2.60", "H 2.14 1.24 2.96", "H 0.86 0.36 3.78", "H 2.14 -1.95 1.23", "H 3.09 -0.85 2.23", "H 1.77 -1.79 2.96", "C -2.54 -1.72 -0.54", "N -1.12 -1.75 -0.28", "H -2.89 -0.71 -0.77", "H -2.82 -2.35 -1.40", "H -3.13 -2.08 0.33", "H 0.39 -3.07 0.32", "H -1.19 -3.42 1.03", "H -0.87 -3.82 -0.67", "H 1.71 2.45 -0.03", "Hf -1.76 0.58 -3.54", "Hf 3.22 0.32 -1.20", "Hf 0.94 -1.29 -2.96", "Hf 0.96 2.30 -2.78", "H 1.79 -4.39 -0.74", "O 0.07 4.11 -2.26", "H 3.71 1.45 1.21", "O -3.14 -2.83 -3.88", "O -2.07 -4.83 -2.72", "O 2.33 0.81 -2.97", "O -1.02 -1.40 -3.89", "O 4.20 -1.55 -0.68", "O -0.53 2.30 -4.19", "O 2.93 -1.74 -3.29", "O 4.04 1.32 0.32", "O -3.69 0.15 -3.30", "O -2.51 2.29 -2.52", "O 0.61 -3.34 -3.04", "Hf -4.10 -4.39 -2.97", "H 5.10 -1.41 -0.40", "O 5.80 3.10 -1.12", "O 2.44 -4.55 -1.42", "O -5.44 -2.64 -3.07"]}, "run_times": ["the ground state of a slab in VASP, in PBEsol and then r²SCAN and then HSE06, with its answer to a field (132 atoms): 2,631 s on 16 vCPUs (Intel Xeon).", "a core hole of a slab in VASP, in PBEsol and then r²SCAN and then HSE06, 6 runs (132 atoms): 1,319 to 1,979 s each on 16 vCPUs (AMD EPYC, Intel Xeon)."]}